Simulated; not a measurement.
{"property": "hyperfine couplings of a paramagnetic defect, as ESR and ENDOR would see them", "host": "bixbyite Y₂O₃", "formula": "Y2O3", "defect": "Hf on a site of Y next to N on a site of O", "symbol": "Hf_Y–N_O", "charge": -1, "spin_S": "1/2", "lies_on": "site 2 of Y's 2 kinds (6 O at a mean 2.28 Å in the crystal)", "method": "Every coupling is calculated by DFT, and not measured, in the plane-wave PAW program VASP 6.6.1 (a patched build), with the tensors as in Szász, Hornos, Marsman and Gali (Phys. Rev. B 88, 075202). Each is under its method's name: the screened hybrid HSE06; DD-PBE0, an unscreened hybrid with a share of 1/ε∞ = 0.267 of exact exchange (with ε∞ from r²SCAN in our DFT code); the meta-GGA r²SCAN; or the GGA PBEsol. With less exact exchange a trapped carrier tends to spread further. The cell has 160 sites, on r²SCAN's lattice from our DFT code, with the Γ point alone, a cutoff of 400 eV and the PAW files Hf_sv, N, O and Y_sv. The starting structure and the spin came from an earlier search over sites, shapes and spins, in r²SCAN and HSE06 in our DFT code. HSE06 relaxed it at that spin, aiming at forces under 0.05 eV/Å. Each method was then made self-consistent at that one structure and spin, from HSE06's orbitals. The contact term includes VASP's perturbative term for the core's polarisation at N and O, which VASP finds with a GGA's potential in every method. It leaves out the frozen core's polarisation at Hf and Y. No quadrupole coupling is given for Hf, as the field gradient there depends too much on the PAW file or on spin–orbit coupling. The calculation is scalar-relativistic, with no spin–orbit coupling, and so has no g shift and no orbital term. It has no vibrations either. Nuclear spins, moments and abundances are from EasySpin's table, after Stone (IAEA INDC(NDS)-0658 and 0650).", "lab_check": "Couplings of a host's own d metal, or of a guest like it, with spin in its d shell are hardly checked, and may be as poor as those of other transition metals. For transition-metal guests' own nuclei, the method missed its check against 28 measured couplings: HSE06's median error in a coupling's size was 39%, with 8 within 30%. DD-PBE0's was 39%, r²SCAN's 51% and PBEsol's 48%. Even the 16 d³ and d⁵ ions of V to Fe, which have little orbital moment, were all too small in size in HSE06, by 30 to 57%. The 5 d⁷ and d⁸ ions of Co, Ni and Cu, whose orbital term is left out, were all too large, by 15 to 216%. For nuclei other than transition-metal guests' own, the method passed its check against 73 measured couplings of 45 centres: HSE06's median error in a coupling's size was 7%, with 65 within 30%. DD-PBE0's was 7%, r²SCAN's 10% and PBEsol's 19%. HSE06's median error in 16 measured quadrupole couplings' sizes was 8%, and 58 of 71 centres had the point group of their source's model. Signs weren't checked, and many of the measured values were read from abstracts or from others' tables. Another 8 measured centres have no finished calculation.", "known_error": "In tests in HSE06 on a few centres, the largest coupling of the atom with the most spin changed by up to 7% in a cell twice as large (5 centres, in SiC, AlN, Si₃N₄ and HfO₂), by up to 3% with a higher cutoff and finer grids (9 centres), and by under 1% when relaxed further (10). In the first two of those tests, weaker couplings changed by up to 11% and 6%. All of those were at the Γ point. For five more centres in smaller cells of InGaZnO₄, In₂O₃ and ZnO, three of them at a mean-value point, the higher cutoff and finer grids changed none by over 4%. In narrower gaps the spin reaches further, and the errors are larger: for Se⁺ in Si, in PBEsol, 512 sites on a mesh changed the nearest Si's coupling by about 20%, and a weaker one by over a factor of two. Each PAW file was tested on a few small radicals or free ions, against all-electron X2C in PySCF in the same functional, with the coupling's operator by our own code. Each isotope below has VASP's error in a for the worst test with s-like spin, and for the worst with pure p or d spin, whose a comes from polarisation alone, where there was such a test. Those errors are percentages of the all-electron HSE06 value, and a positive one lies on the side away from zero. With p or d spin, much of r²SCAN's and PBEsol's difference from HSE06 in a is this error in the core's treatment, so b and the atoms' spins compare the functionals more fairly. The field gradients weren't tested in that way. Quadrupole couplings of B, Zn, Ga, Ge and In may be somewhat off. Searching 61 defects again, with three times the random moves, found a lower state at 7 of their 183 stable charges (4%).", "definitions": "Couplings are for H = S·A·I, with the state's whole spin S, and include the sign of the isotope's magnetic moment. The isotropic part a is the contact term. The axial part b is half of the dipolar principal value of largest size, so an axial tensor has a + 2b along its axis and a − b across it. At g = 2, 28.0 MHz splits a line by 1 mT. Vzz is the electric field gradient's principal value of largest size, and η is |Vxx − Vyy|/|Vzz|. In the methods other than HSE06, b and Vzz are from the principal values whose axes lie nearest to HSE06's. An atom's spin is the net spin, in electrons, of all the space that is nearer to it than to any other atom, so a vacancy's is shared among its neighbours. The parts by angular momentum are those within its PAW sphere, which misses much of a diffuse orbital and can take in some of a neighbour's. Places are in Å from the defect's middle. They and the axes are in the Cartesian frame of the primitive cell below. A small v is a vacancy.", "notes": ["Spin lies in the d shell of Y. Except in high-spin d⁵ and octahedral d³, the missing orbital term can change its couplings by up to a factor of three, or even their sign."], "structure_in_HSE06": {"in_words": "One Hf lies on a 6-fold site of Y, with 1 N at 2.03 Å and 5 O at 2.09 to 2.35 Å. One N lies on a 4-fold site of O, with 1 Hf at 2.03 Å, 3 Y at 2.31 to 2.34 Å and 2 O at 2.85 to 2.94 Å. Those two atoms are 2.03 Å apart.", "atoms_as_element_x_y_z_spin": ["Hf -0.75 0.46 -0.50 0.00", "N 0.75 -0.46 0.50 0.00", "O -1.48 -0.82 -1.98 0.04", "O -1.52 1.82 0.94 0.00", "O 0.73 1.52 -1.67 0.00", "O -2.07 -0.90 0.68 0.00", "Y 2.17 0.50 2.04 0.00", "Y 2.18 -2.12 -0.23 0.00", "Y -0.42 -1.77 2.05 0.00", "O -2.02 1.93 -1.82 0.00", "O 0.72 -3.43 1.05 0.00", "O 1.16 -0.99 3.47 0.00", "O 3.71 -0.87 1.05 0.00"]}, "spin_on_all_atoms_by_element": {"HSE06": {"Hf": 0.0, "N": 0.0, "O": 0.39, "Y": 0.6}, "DD-PBE0": {"Hf": 0.0, "N": 0.0, "O": 0.39, "Y": 0.6}, "r²SCAN": {"Hf": 0.01, "N": 0.0, "O": 0.4, "Y": 0.6}, "PBEsol": {"Hf": 0.01, "N": 0.0, "O": 0.41, "Y": 0.59}}, "isotopes": {"¹⁷⁷Hf": {"I": "7/2", "γ/2π_MHz/T": 1.728, "Q_barn": 3.37, "natural_abundance_percent": 18.6, "tests_on_radicals": {"with pure d spin": "none", "with s-like spin": {"all_electron_a_in_HSE06_MHz": 511, "VASP's_error_percent": {"HSE06": 10, "r²SCAN": 10, "PBEsol": 12}}, "VASP's_error_in_b_in_HSE06_percent": -7}}, "¹⁴N": {"I": "1", "γ/2π_MHz/T": 3.078, "Q_barn": 0.02044, "natural_abundance_percent": 99.632, "tests_on_radicals": {"with s-like spin": {"all_electron_a_in_HSE06_MHz": 127, "VASP's_error_percent": {"HSE06": 2, "r²SCAN": 13, "PBEsol": 5}}, "with pure p spin": {"all_electron_a_in_HSE06_MHz": 26.2, "VASP's_error_percent": {"HSE06": 6, "r²SCAN": 67, "PBEsol": 22}}, "VASP's_error_in_b_in_HSE06_percent": 3}}, "⁸⁹Y": {"I": "1/2", "γ/2π_MHz/T": -2.095, "natural_abundance_percent": 100.0, "tests_on_radicals": {"with pure d spin": "none", "with s-like spin": {"all_electron_a_in_HSE06_MHz": -782, "VASP's_error_percent": {"HSE06": 3, "r²SCAN": 4, "PBEsol": 3}}, "VASP's_error_in_b_in_HSE06_percent": 8}}, "¹⁷O": {"I": "5/2", "γ/2π_MHz/T": -5.774, "Q_barn": -0.0256, "natural_abundance_percent": 0.038, "tests_on_radicals": {"with s-like spin": {"all_electron_a_in_HSE06_MHz": -275, "VASP's_error_percent": {"HSE06": 3, "r²SCAN": 15, "PBEsol": 6}}, "with pure p spin": {"all_electron_a_in_HSE06_MHz": -58.8, "VASP's_error_percent": {"HSE06": 5, "r²SCAN": 69, "PBEsol": 19}}, "VASP's_error_in_b_in_HSE06_percent": 2}}}, "about_the_shells": "No symmetry was imposed on the runs. The approximate point group has those of the crystal's operations that keep the nearby atoms within 0.07 Å (0.2 Å in a flexible network, if its bonds match), and the main spins and their couplings within 15%, in HSE06 or on a mesh if one was run. Spins and tensors are averaged over it, since the supercell and its k-point often have less symmetry than the defect. Where they split like nuclei by more than that, the group found is too low. A shell is the nuclei of one element that lie about as far from the defect's middle and whose principal values match within about 5% of the largest, by symmetry or by chance. Its values are their mean, and its place, neighbours and axis are those of one of them. Only the defect's own atoms, those with the most spin and the most strongly coupled are given, and none that lies nearly as close to the defect's image in the next cell. The values are for one frozen structure, whose spin can be gathered on fewer atoms than ESR finds. A real centre that hops or tunnels between like distortions shows their average, and one on another of the host's sites may differ.", "approximate_point_group": "C1", "shells": [{"nucleus": "¹⁷⁷Hf", "count": 1, "role": "the defect's own", "place_Å": "-0.75 0.46 -0.50", "from_the_nearest_atom_with_the_most_spin_Å": 3.58, "neighbours": "1 N at 2.03 Å and 5 O at 2.09 to 2.35 Å", "spin_on_each_atom": {"HSE06": 0.004, "DD-PBE0": 0.004, "r²SCAN": 0.005, "PBEsol": 0.006}, "spin_in_its_sphere_in_HSE06": {"d": 0.004}, "isotropic_a_MHz": {"HSE06": 10.5, "DD-PBE0": 10.3, "r²SCAN": 11.0, "PBEsol": 15.6}, "axial_b_MHz": {"HSE06": -0.1, "DD-PBE0": -0.11, "r²SCAN": -0.11, "PBEsol": -0.11}, "principal_values_in_HSE06_MHz": [10.8, 10.6, 10.3]}, {"nucleus": "¹⁴N", "count": 1, "role": "the defect's own", "place_Å": "0.75 -0.46 0.50", "from_the_nearest_atom_with_the_most_spin_Å": 5.4, "neighbours": "1 Hf at 2.03 Å and 3 Y at 2.31 to 2.34 Å", "spin_on_each_atom": {"HSE06": 0.0, "DD-PBE0": 0.0, "r²SCAN": 0.0, "PBEsol": 0.0}, "isotropic_a_MHz": {"HSE06": 0.16, "DD-PBE0": 0.15, "r²SCAN": 0.2, "PBEsol": 0.51}, "core's_part_of_a_in_HSE06_MHz": 0.02, "axial_b_MHz": {"HSE06": 0.03, "DD-PBE0": 0.03, "r²SCAN": 0.03, "PBEsol": 0.03}, "principal_values_in_HSE06_MHz": [0.22, 0.14, 0.12], "quadrupole_coupling_eQVzz/h_MHz": {"HSE06": -0.92, "DD-PBE0": -0.92, "r²SCAN": -0.94, "PBEsol": -0.92}, "η_in_HSE06": 0.98}, {"nucleus": "⁸⁹Y", "count": 1, "role": "the one with the most spin in HSE06", "place_Å": "-3.00 0.42 -3.29", "neighbours": "6 O at 2.28 to 2.36 Å", "spin_on_each_atom": {"HSE06": 0.175, "DD-PBE0": 0.174, "r²SCAN": 0.175, "PBEsol": 0.164}, "spin_in_its_sphere_in_HSE06": {"s": 0.011, "p": 0.019, "d": 0.092, "f": 0.003}, "isotropic_a_MHz": {"HSE06": -46.0, "DD-PBE0": -46.1, "r²SCAN": -43.8, "PBEsol": -51.0}, "axial_b_MHz": {"HSE06": -2.1, "DD-PBE0": -2.17, "r²SCAN": -2.06, "PBEsol": -1.89}, "principal_values_in_HSE06_MHz": [-50.2, -44.1, -43.8], "axis_of_b_in_HSE06": "-0.58 0.63 0.52"}, {"nucleus": "⁸⁹Y", "count": 1, "place_Å": "-0.49 -2.44 -3.28", "from_the_nearest_atom_with_the_most_spin_Å": 3.8, "neighbours": "6 O at 2.24 to 2.36 Å", "spin_on_each_atom": {"HSE06": 0.144, "DD-PBE0": 0.145, "r²SCAN": 0.141, "PBEsol": 0.13}, "spin_in_its_sphere_in_HSE06": {"s": 0.007, "p": 0.024, "d": 0.065, "f": 0.004}, "isotropic_a_MHz": {"HSE06": -28.2, "DD-PBE0": -28.5, "r²SCAN": -25.4, "PBEsol": -29.1}, "axial_b_MHz": {"HSE06": -3.16, "DD-PBE0": -3.22, "r²SCAN": -3.35, "PBEsol": -2.79}, "principal_values_in_HSE06_MHz": [-34.5, -25.6, -24.4], "axis_of_b_in_HSE06": "0.58 -0.51 0.64"}, {"nucleus": "⁸⁹Y", "count": 1, "place_Å": "-0.15 0.42 -5.80", "from_the_nearest_atom_with_the_most_spin_Å": 3.8, "neighbours": "6 O at 2.25 to 2.38 Å", "spin_on_each_atom": {"HSE06": 0.129, "DD-PBE0": 0.129, "r²SCAN": 0.125, "PBEsol": 0.117}, "spin_in_its_sphere_in_HSE06": {"s": 0.005, "p": 0.019, "d": 0.06, "f": 0.004}, "isotropic_a_MHz": {"HSE06": -22.1, "DD-PBE0": -22.3, "r²SCAN": -19.2, "PBEsol": -23.7}, "axial_b_MHz": {"HSE06": -2.61, "DD-PBE0": -2.66, "r²SCAN": -2.73, "PBEsol": -2.31}, "principal_values_in_HSE06_MHz": [-27.3, -20.0, -19.0], "axis_of_b_in_HSE06": "0.50 0.68 -0.53"}, {"nucleus": "⁸⁹Y", "count": 1, "place_Å": "-3.02 -2.09 -6.15", "from_the_nearest_atom_with_the_most_spin_Å": 3.81, "neighbours": "6 O at 2.24 to 2.38 Å", "spin_on_each_atom": {"HSE06": 0.128, "DD-PBE0": 0.129, "r²SCAN": 0.125, "PBEsol": 0.116}, "spin_in_its_sphere_in_HSE06": {"s": 0.005, "p": 0.019, "d": 0.059, "f": 0.004}, "isotropic_a_MHz": {"HSE06": -21.3, "DD-PBE0": -21.6, "r²SCAN": -18.4, "PBEsol": -22.9}, "axial_b_MHz": {"HSE06": -2.59, "DD-PBE0": -2.64, "r²SCAN": -2.72, "PBEsol": -2.29}, "principal_values_in_HSE06_MHz": [-26.5, -19.2, -18.2], "axis_of_b_in_HSE06": "0.69 0.53 0.49"}, {"nucleus": "¹⁷O", "count": 1, "place_Å": "-2.09 -3.42 -4.60", "from_the_nearest_atom_with_the_most_spin_Å": 4.16, "neighbours": "4 Y at 2.22 to 2.29 Å", "spin_on_each_atom": {"HSE06": 0.066, "DD-PBE0": 0.067, "r²SCAN": 0.065, "PBEsol": 0.058}, "spin_in_its_sphere_in_HSE06": {"s": 0.002, "p": 0.013}, "isotropic_a_MHz": {"HSE06": -16.2, "DD-PBE0": -16.6, "r²SCAN": -18.1, "PBEsol": -14.1}, "core's_part_of_a_in_HSE06_MHz": 2.11, "axial_b_MHz": {"HSE06": -3.45, "DD-PBE0": -3.55, "r²SCAN": -3.79, "PBEsol": -2.85}, "principal_values_in_HSE06_MHz": [-23.1, -13.0, -12.5], "axis_of_b_in_HSE06": "0.19 0.98 -0.10", "quadrupole_coupling_eQVzz/h_MHz": {"HSE06": -0.89, "DD-PBE0": -0.9, "r²SCAN": -0.95, "PBEsol": -0.88}, "η_in_HSE06": 0.88}, {"nucleus": "¹⁷O", "count": 1, "place_Å": "0.83 -0.90 -4.22", "from_the_nearest_atom_with_the_most_spin_Å": 4.15, "neighbours": "4 Y at 2.21 to 2.28 Å", "spin_on_each_atom": {"HSE06": 0.065, "DD-PBE0": 0.066, "r²SCAN": 0.063, "PBEsol": 0.057}, "spin_in_its_sphere_in_HSE06": {"s": 0.002, "p": 0.013}, "isotropic_a_MHz": {"HSE06": -15.0, "DD-PBE0": -15.4, "r²SCAN": -17.0, "PBEsol": -13.0}, "core's_part_of_a_in_HSE06_MHz": 2.04, "axial_b_MHz": {"HSE06": -3.31, "DD-PBE0": -3.4, "r²SCAN": -3.66, "PBEsol": -2.73}, "principal_values_in_HSE06_MHz": [-21.6, -11.9, -11.5], "axis_of_b_in_HSE06": "0.97 0.13 0.23", "quadrupole_coupling_eQVzz/h_MHz": {"HSE06": -0.85, "DD-PBE0": -0.86, "r²SCAN": -0.91, "PBEsol": -0.84}, "η_in_HSE06": 0.88}], "agreement_between_methods": {"about": "Each is against HSE06. The overlap is 1 − Σ|s − s′|/Σ(|s| + |s′|) over all atoms, and is 1 where their spins are the same. The counts and the mean are over the shells above that have a principal value of 5 MHz or more in HSE06, and the mean is of the changes' sizes, in the principal value whose axis lies nearest to that of HSE06's largest. DD-PBE0 has nearly HSE06's share of exact exchange in this host, so their agreement is little test.", "DD-PBE0": {"overlap_of_the_atoms'_spins": 1.0, "shells_with_the_same_sign_of_a": "7 of 7", "same_strongest_shell": true, "mean_change_in_the_largest_principal_value_percent": 2}, "r²SCAN": {"overlap_of_the_atoms'_spins": 0.98, "shells_with_the_same_sign_of_a": "7 of 7", "same_strongest_shell": true, "mean_change_in_the_largest_principal_value_percent": 8}, "PBEsol": {"overlap_of_the_atoms'_spins": 0.91, "shells_with_the_same_sign_of_a": "7 of 7", "same_strongest_shell": true, "mean_change_in_the_largest_principal_value_percent": 13}}, "host_crystal": {"space_group": "Ia-3", "primitive_cell_Å": ["5.3045 5.3045 5.3045", "5.3045 -5.3045 -5.3045", "-5.3045 5.3045 -5.3045"], "supercell_matrix": [[-1, 1, 0], [0, -1, 1], [1, 2, 1]], "nearest_image_Å": 15}, "run_times": ["a rough start in PBEsol or PBEsol+U, an HSE06 relaxation, and the couplings in HSE06 and then in the three other methods, in VASP (160 atoms): 8,558 s on 32 vCPUs (AMD EPYC)."]}